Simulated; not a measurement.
{"formula": "Fe5Si", "space_group": "P-3m1", "property": "vacancy", "of": {"defect": "Si vacancy", "ends_as": "Fe on Si's site, 4.7 Å from a vacancy of Fe", "charge": 0}, "method": {"name": "r²SCAN supercell, relaxed in a fixed cell", "program": "dft", "known_error": "In 25 pure metals the vacancy's energy was 0.3 eV from the measured one on average and up to 1.1 eV off; no alloy or metallic compound was checked, and of magnetic compounds only two oxides, whose O vacancies were 0.3 and 0.9 eV too high."}, "notes": ["It is in a ferromagnetic supercell of 72 atoms that repeats every 9.4 Å.", "In the compound the chemical potential of Si is at most its element's, and wherever it is lower, the vacancy costs less by as much.", "The remaining notes are on the crystal's structure and ground state.", "r²SCAN puts the magnetic metals Cr, Fe and Co too low in energy beside many of their compounds, so one that has been made can seem unstable, most of all where that element is among its competing phases.", "r²SCAN can give a metal moments that are too large, or that the real one lacks, and can choose the wrong order."], "structure": {"cell": {"a": 4.006, "c": 4.949}, "sites": [["Fe", "1a", 0, 0, 0], ["Fe", "2d", "1/3", "2/3", 0.1762], ["Fe", "2d", "1/3", "2/3", 0.6751], ["Si", "1b", 0, 0, 0.5]], "relaxed_in": "r²SCAN", "starting_structure": "a calculated one from the Alexandria database"}, "values": {"formation_energy_with_its_atom_put_in_its_element_eV": 2.02, "the_same_with_no_atom_moved_eV": 3.22, "element_as": "Si (space group Fd-3m)", "change_of_net_moment_muB": 1.3}, "ground_state": {"method": "r²SCAN", "program": "dft", "energy_above_hull_meV_per_atom": 1, "magnetic_order": "ferromagnetic"}, "notes_on_the_results": {"notes": ["Relaxing moves the nearest atoms: 14 Fe by 0.01 Å outwards on average. One Fe atom moves into the empty site and leaves its own, so the defect is an antisite, 4.7 Å from a vacancy of Fe. The distances that shorten by 0.4 Å or more, to under 3.6 Å, are 1 Fe–Fe from 6.95 to 2.46 Å, 2 Fe–Fe from 6.37 to 2.47 Å, 2 Fe–Fe from 3.96 to 2.47 Å, 1 Fe–Fe from 4.95 to 2.47 Å, 1 Fe–Fe from 5.63 to 2.47 Å, 2 Fe–Fe from 6.14 to 2.85 Å and 3 more, which may include new bonds.", "A learned potential (PET-OMat) gave DFT its first guess, and found no other low minimum by pushing the atoms around this vacancy. The potential also relaxed nearby atoms of other elements into the empty site. Only its lowest result was a further starting structure for DFT, with one Fe moved in from 4.7 Å away, though the nearest Fe lies at 2.5 Å. That led to the lowest form. A form with the site still empty could persist behind a barrier, which wasn't calculated. Such a search can miss a still lower form. Also relaxed: the same site from its first guess, 0.74 eV higher (its largest move is Fe's 0.14 Å)."]}, "run_times": {"this_property": ["The learned potential PET-OMat, relaxations of a supercell with a vacancy (71 atoms, 1 defect position): 37 s on 16 vCPUs (AMD EPYC).", "r²SCAN relaxation in a fixed cell (71 atoms, 3×3×3 k-mesh, spin-polarised, 4 steps): 1.7 min on 16 vCPUs (Intel Xeon).", "r²SCAN single point, 2 runs (6 atoms, spin-polarised): 16 s (324 k-points) and 41 s (2,352 k-points) on 4 vCPUs.", "r²SCAN single point, 2 runs (71 atoms, spin-polarised): 2.0 min (3×3×3 k-mesh) and 4.7 min (196 k-points) on 16 vCPUs (Intel Xeon).", "r²SCAN relaxation in a fixed cell, 2 runs (3×3×3 k-mesh, spin-polarised, 5 steps): 4.9 min (71 atoms) and 14 min (72 atoms) on 16 vCPUs (Intel Xeon).", "r²SCAN single point, 2 runs (71 atoms, 3×3×3 k-mesh, spin-polarised): 3.3 to 3.7 min each on 16 vCPUs (Intel Xeon).", "r²SCAN single point (71 atoms, 196 k-points, spin-polarised): 17 min on 32 vCPUs (Intel Xeon).", "Together these used 18 vCPU-hours.", "Its runs, timed or not, include those on the perfect crystal, but not any shared ones behind its element's energy.", "Besides those, the learned potential PET-OMat, relaxations with an atom of another element moved into the empty site: 14 min on 16 vCPUs (AMD EPYC), for 64 vacancies at once."]}}